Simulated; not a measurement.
{"formula": "LaSiF", "space_group": "Cmcm", "property": "Bader charges", "method": {"name": "r²SCAN, with Bader's analysis of the density", "program": "our DFT code", "known_error": "In our tests on over 100 crystals, our DFT code's and VASP's mean charges of an element differed by 0.01 e in the median, and by about 0.3 e at most, in perchlorates, where our DFT code's match a calculation with all the electrons."}, "notes": ["A Bader charge is not an oxidation state: in a salt it's usually smaller, and in an alloy it also counts how the atoms share the space.", "Our own script averages the atoms' charges, and gives any maximum of the density on a bond between two like atoms of a non-metal or metalloid to those atoms.", "Electrons between the atoms, as in an electride, count as an atom's unless the density has a maximum there."], "caution": "The crystal's structure or ground state is in some doubt; see the notes after the results.", "values": {"mean_charges_e": {"La": 1.81, "Si": -0.96, "F": -0.84}, "mean_basin_volumes_Å3": {"La": 20.5, "Si": 24.7, "F": 12.9}}, "structure": {"cell": {"a": 4.12, "b": 14.237, "c": 3.959}, "sites": [["La", "4c", 0, 0.1373, 0.25], ["Si", "4c", 0, 0.4553, 0.25], ["F", "4c", 0, 0.7453, 0.25]], "relaxed_in": "r²SCAN", "starting_structure": "a calculated one from the Alexandria database"}, "ground_state": {"method": "r²SCAN", "program": "our DFT code", "energy_above_hull_meV_per_atom": 0, "magnetic_order": "none"}, "notes_on_the_results": {"notes": ["The remaining notes are on the crystal's structure and ground state.", "The ground state's bands, in r²SCAN, touch or overlap only slightly, and that functional can close a real gap."]}, "run_times": {"this_property": ["Our DFT code, r²SCAN single point with Bader charges (6 atoms, 792 k-points): 17 s on 4 vCPUs (AMD EPYC)."]}}